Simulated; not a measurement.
{"property": "capture of carriers at a defect's level", "host": "monoclinic HfO₂", "formula": "HfO2", "space_group": "P2_1/c", "defect": "W on a site of Hf next to an interstitial O", "symbol": "W_Hf–O_i", "level": "(-1/-2)", "method": "Every value is calculated by DFT, and not measured, in our plane-wave PAW DFT code. Each is under its method's name: the screened hybrid HSE06; DD-r²SCAN, which is r²SCAN with a share of 1/ε∞ = 0.22 of unscreened exact exchange; the middle-range hybrid HISS; or plain r²SCAN, whose gap is too narrow. The cell has 144 sites, on r²SCAN's lattice, with one mean-value k-point and smooth cutoffs centred on 510 eV (HSE06 and HISS) and 540 eV (DD-r²SCAN and r²SCAN). Each charge's start came from a search of many sites, shapes and spins in r²SCAN and HSE06, on an earlier build, or from further HSE06 relaxations that bettered it. HSE06 relaxed those starts. To find two states that a downhill path joins, one charge's structure is then given the other charge and relaxed. Each method relaxed both states at those spins, and followed each along the line through the minima, with closed shells kept unpolarised. Lower electronic states were searched for at both minima's structures, and not at the other points. The points take a looser SCF tolerance than the default, which moved a test's energy by under 0.2 meV. Where the carrier leaves its orbital on the defect, the difference of the two curves is extended as a straight line. Levels have Kumagai and Oba's correction (Phys. Rev. B 89, 195205), and count from that method's own band edges. The ions beyond the cell are added, as a second vibration that a point charge displaces, to the relaxation energies, Huang–Rhys factors, light, barriers and cross-sections. Cross-sections follow Alkauskas, Yan and Van de Walle (Phys. Rev. B 90, 075202), on each method's anharmonic curves. All take HSE06's electron–phonon coupling with the bands within 26 meV of the edge, uncorrected for the cell's charge, and a point charge's Sommerfeld factor at HSE06's harmonic mean mass. That analysis is by our own code. There is no spin–orbit coupling, dispersion term, vibrational entropy or narrowing of the gap by vibrations.", "lab_check": {"result": "This kind missed most of the marks that were set before it was compared with measurements. Only its levels passed. The figures are HSE06's, mostly for Si, Ge and GaN, and no gate oxide or silicon nitride was checked.", "levels": "Passed in HSE06 and DD-r²SCAN, and missed in the other two. 55 of 57 were found, and missed by 0.13 eV on average (10% of the gap), and by up to 0.67. DD-r²SCAN's missed by 0.13, HISS's by 0.18 and r²SCAN's by 0.28. Differences within a host missed by 0.14 eV, which is 90% of their mean size, though those over 0.2 eV had the right sign in 93% of pairs. The only three in oxides (Ga₂O₃ and ZnO) were all about 0.4 eV too shallow (34 to 71% of their depth). HSE06's gaps of GaN and AlN are 8% too narrow, and the other hybrids' 5 to 16% too wide. Oxides' gaps may be further off.", "relaxation_energies": "Missed. 20 were too large by 0.17 eV on average (53% of the measured mean), as an offset and not a factor, and the other hybrids' were larger still. In GaN about 0.07 eV of that comes from how the measured ones are defined. Changes within a host were good to 28%, and those over 0.1 eV had the right sign in 96% of pairs. Ten phonon energies were 37% too low, largely as they leave out the ions beyond the cell.", "light": "Missed. All 16 energies were too low, by 0.45 eV on average (17%; DD-r²SCAN's missed by 12% and HISS's by 11%) and by up to 1.3 in ZnO, though changes over 0.2 eV within a host all had the right sign. Ten widths in GaN were within 11% on average, but their order was unreliable.", "cross_sections": "Missed badly. 30 of 44 got a value. The 16 that release under three times their relaxation energy were off by a median factor of 10, and by up to 10⁵. The other 14 were off by a median factor of about 6,000, and by up to 10¹⁰ or more, nearly all too low, as were all 7 at attractive centres.", "barriers": "Missed. The cross-sections' own had a value for only 11, which missed by 0.02 eV on average, or as much as their size. Of the 16 classical barriers on the curves, 8 were under 0.1 eV, and the rest were 0.12 to 2.3 eV. So a high barrier or a small cross-section here doesn't show that the real capture is slow."}, "known_error": "A random sample, of 69 levels of 25 defects, was repeated in HSE06 in a cell about twice as large, at one k-point. In gaps over 2 eV the levels moved by 0.3% of the gap on average, the relaxation energies by 1.5% of their mean and the barriers by 5% of theirs. In narrower gaps those were 1.3%, 7% and 27%, the last mostly in a few cases. Cross-sections typically moved under twofold, but at worst by over 10⁵ (in Ge). By the later, fuller set of those repeats, about one in nine distances between the minima, and one in seven Huang–Rhys factors, moved by 10% or more. Searching 26 crossings in all coordinates changed their barriers by about 20% of their mean, and lowered 5 by over 0.1 eV. In a small cell, VASP's HSE06 repeated 172 sums of the two relaxation energies to 0.3% of their mean in the wider gaps, and to 0.5% in the narrower. In one more it ended in another electronic state, and was 55% higher. A barrier that rests on an extended curve is rough. Searching 61 defects again, with three times the random moves, found a lower state at 7 of their 183 stable charges (4%).", "definitions": "Q is the mass-weighted distance along the straight line from the higher charge's minimum (x = 0) to the lower's (x = 1). A charge's relaxation energy is its energy at the other's structure above its own minimum. Its phonon energy is from the cell's curvature along Q about that minimum, and its Huang–Rhys factor counts the phonons in its relaxation. A barrier on the curves is the least classical energy at which the two states meet, with the carrier at its band's edge. Tunnelling or a crossing off the line can make a real activation energy far lower, and a repulsive centre's field adds to it. Marcus's is (released − λ)²/4λ, for the mean relaxation energy λ, where the two are within twofold. A capture is inverted if it releases more than the final charge's relaxation energy. Light's energies are vertical ones, between the level and that band's edge. They're given where they lie in the gap and both charges keep the carrier on the defect, and don't show that it glows. A width is at half height, for a Gaussian. It takes one vibration along the line for all those in the cell, and so is narrower than they would give wherever soft and stiff ones both take part. A cross-section is for direct capture by many phonons alone, into one final structure, and is the coefficient over √(3kT/m), with the density-of-states mass. It leaves out capture through excited or hydrogen-like states, other vibrations, Auger capture and light, so a real one can be far larger. The carrier is taken to be in its band, though many oxides trap holes by themselves. A host's atom between the sites, with an empty site beside it, has sometimes just swung aside by about 1 Å, with its bonds whole. A small v is a vacancy.", "notes_with_values_in_HSE06_unless_they_name_another_method": ["In this host HSE06 traps a hole with no defect, about 0.11 eV from its band's edge. So a defect binds one only by as much as its level is deeper than that.", "Some of these results are doubtful; see the notes after them."], "band_gap_eV": {"HSE06": 5.72, "DD-r²SCAN": 6.58, "HISS": 6.58, "r²SCAN": 4.59}, "level_above_valence_band_eV": {"HSE06": 3.98, "DD-r²SCAN": 4.28, "HISS": 4.42, "r²SCAN": 3.3}, "distance_between_the_minima_u½Å": {"HSE06": 2.46, "DD-r²SCAN": 2.21, "HISS": 2.33, "r²SCAN": 2.28}, "longest_move_of_an_atom_Å": {"HSE06": 0.18, "DD-r²SCAN": 0.19, "HISS": 0.17, "r²SCAN": 0.18}, "part_of_each_relaxation_energy_from_ions_beyond_the_cell_eV": 0.28, "states": [{"charge": -1, "net_spin_μB": 1, "structure_in_HSE06": "One O lies between the sites, with 1 W at 2.04 Å, 2 Hf at 2.14 to 2.21 Å and 6 O at 2.26 to 2.69 Å. One W lies 0.36 Å from a 7-fold site of Hf, with 8 O at 1.94 to 2.48 Å. Those two atoms are 2.04 Å apart. Of the host's other atoms, these have drawn together: Hf–O from 3.73 to 2.82 Å.", "relaxation_energy_eV": {"HSE06": 0.95, "DD-r²SCAN": 0.98, "HISS": 1.03, "r²SCAN": 0.88}, "phonon_energy_meV": {"HSE06": 32, "DD-r²SCAN": 36, "HISS": 35, "r²SCAN": 32}, "Huang_Rhys_factor": {"HSE06": 25.0, "DD-r²SCAN": 23.0, "HISS": 25.0, "r²SCAN": 22.0}}, {"charge": -2, "net_spin_μB": 2, "structure_in_HSE06": "One O lies between the sites, with 1 W at 2.03 Å, 2 Hf at 2.10 to 2.20 Å and 5 O at 2.31 to 2.61 Å. One W lies 0.46 Å from a 7-fold site of Hf, with 8 O at 2.01 to 2.71 Å. Those two atoms are 2.03 Å apart. Of the host's other atoms, these have drawn together: Hf–O from 3.73 to 2.75 Å.", "relaxation_energy_eV": {"HSE06": 0.97, "DD-r²SCAN": 1.0, "HISS": 1.05, "r²SCAN": 0.89}, "phonon_energy_meV": {"HSE06": 30, "DD-r²SCAN": 34, "HISS": 34, "r²SCAN": 31}, "Huang_Rhys_factor": {"HSE06": 26.0, "DD-r²SCAN": 24.0, "HISS": 26.0, "r²SCAN": 23.0}}], "electron_capture": {"reaction": "W_Hf–O_i(-1) + e⁻ → W_Hf–O_i(-2)", "centre": "repulsive", "energy_released_eV": {"HSE06": 1.73, "DD-r²SCAN": 2.3, "HISS": 2.16, "r²SCAN": 1.29}, "barrier_on_the_curves_eV": {"r²SCAN": 0.05}, "Marcus's_barrier_eV": {"HSE06": 0.15, "DD-r²SCAN": 0.44, "HISS": 0.3, "r²SCAN": 0.05}, "emitted_light_eV": {"HSE06": 0.76, "DD-r²SCAN": 1.3, "HISS": 1.1, "r²SCAN": 0.4}, "its_width_at_0_K_eV": {"HSE06": 0.5, "DD-r²SCAN": 0.52, "HISS": 0.53}, "absorbed_light_that_frees_the_carrier_eV": {"HSE06": 2.69, "DD-r²SCAN": 3.28, "HISS": 3.18, "r²SCAN": 2.17}, "direct_multiphonon_cross_section_at_300_K_cm²": {"HSE06": 1.4e-18, "DD-r²SCAN": 3e-21, "HISS": 5.6e-20, "r²SCAN": 1.7e-17}, "its_range_among_the_hybrids_in_decades": 2.7, "in_HSE06": {"coupling_eV_per_u½Å": 0.019, "coupling_taken_at": "W_Hf–O_i(-2)", "Sommerfeld_factor_at_300_K": 0.009, "coefficient_at_300_K_cm³_per_s": 1.3e-11, "cross_section_cm²": {"150 K": 1.5e-19, "450 K": 5.4e-18}, "its_activation_energy_near_300_K_eV": 0.09}}, "hole_capture": {"reaction": "W_Hf–O_i(-2) + h⁺ → W_Hf–O_i(-1)", "centre": "attractive", "energy_released_eV": {"HSE06": 3.98, "DD-r²SCAN": 4.28, "HISS": 4.42, "r²SCAN": 3.3}, "barrier_rests_on_an_extended_curve_in": "HSE06, DD-r²SCAN, HISS and r²SCAN", "barrier_on_the_curves_eV": {"HSE06": "over 2.5", "DD-r²SCAN": "over 2.5", "HISS": "over 2.5"}, "Marcus's_barrier_eV": {"HSE06": 2.37, "DD-r²SCAN": "over 2.5", "HISS": "over 2.5", "r²SCAN": 1.65}, "emitted_light_eV": {"HSE06": 3.03, "DD-r²SCAN": 3.3, "HISS": 3.39, "r²SCAN": 2.42}, "its_width_at_0_K_eV": {"HSE06": 0.49, "DD-r²SCAN": 0.51, "HISS": 0.51, "r²SCAN": 0.48}, "absorbed_light_that_frees_the_carrier_eV": {"HSE06": 4.96, "DD-r²SCAN": 5.28, "HISS": 5.47, "r²SCAN": 4.18}, "doubts_on_the_cross_section": "In HSE06 the capture releases over three times its relaxation energy, where one vibration gives far too little, and other routes usually take over. The coupling along the line is very weak, as it is where symmetry forbids it, so other vibrations, or a band just past the edge, may carry the capture. An attractive centre often captures much faster through its hydrogen-like states.", "direct_multiphonon_cross_section_at_300_K_cm²": {"HSE06": "under 1e-24", "DD-r²SCAN": "under 1e-24", "HISS": "under 1e-24", "r²SCAN": "under 1e-24"}, "in_HSE06": {"coupling_eV_per_u½Å": 0.0023, "coupling_taken_at": "W_Hf–O_i(-1)", "Sommerfeld_factor_at_300_K": 30.0}}, "agreement_between_methods": {"the_level_lies": {"in the gap's upper half": "HSE06, DD-r²SCAN, HISS and r²SCAN"}, "the_lower_barrier_on_the_curves_is": {"the electron's": "HSE06, DD-r²SCAN, HISS and r²SCAN"}, "the_electron's_capture_is": {"inverted": "HSE06, DD-r²SCAN, HISS and r²SCAN"}, "the_hole's_capture_is": {"inverted": "HSE06, DD-r²SCAN, HISS and r²SCAN"}, "range_of_λ_among_the_hybrids_as_percent_of_its_mean": 8}, "atoms_in_HSE06": {"orbital_that_takes_the_carrier": "By Löwdin's projections at x = 0.5 and one k-point, which can make like atoms differ, it has 70% on W1 (mostly d), and 1% on the half of the atoms that is furthest from the defect.", "bonds_and_near_distances_that_change_most_Å_from_-1_to_-2": ["O6–W1 2.316 → 2.550", "O9–W1 2.477 → 2.706", "O6–Hf4 2.273 → 2.184", "O3–W1 1.955 → 2.042", "O9–Hf3 2.236 → 2.159", "Hf5–O2 2.821 → 2.747"], "columns": "atom | place at x = 0, in Å from the defect's middle | move to x = 1, in Å | moments at x = 0 and 1, in μB | Bader charges likewise", "nearest_atoms": ["O1 | -0.87 0.20 0.50 | -0.07 0.05 -0.03 | 0.06 0.07 | -1.26 -1.28", "W1 | 0.87 -0.20 -0.50 | -0.06 0.08 -0.02 | 0.76 1.52 | 2.85 2.45", "O2 | -0.10 1.28 -1.32 | -0.11 0.11 -0.08 | 0.01 0.05 | -1.24 -1.28", "O3 | 0.20 -1.95 0.05 | -0.05 0.01 0.06 | 0.01 0.04 | -1.27 -1.31", "O4 | 0.34 -0.99 -2.31 | -0.01 -0.03 -0.01 | 0.04 0.05 | -1.30 -1.32", "O5 | 1.72 1.15 0.84 | 0.05 0.00 0.07 | 0.03 0.05 | -1.37 -1.39", "Hf1 | -1.57 2.14 -0.02 | -0.02 0.03 -0.01 | 0.01 0.02 | 2.75 2.74", "Hf2 | -1.99 0.10 2.40 | 0.00 0.02 -0.01 | 0.00 0.01 | 2.77 2.76", "O6 | 2.61 -1.39 -1.45 | 0.12 -0.05 -0.07 | 0.00 0.01 | -1.38 -1.39", "O7 | 2.31 1.17 -1.73 | -0.02 0.00 0.03 | 0.00 0.02 | -1.36 -1.38", "O8 | -1.13 1.95 2.11 | 0.00 0.01 0.02 | 0.01 0.00 | -1.34 -1.35", "O9 | 2.31 -1.36 1.14 | 0.10 -0.09 0.05 | 0.00 0.02 | -1.38 -1.39", "O10 | -2.83 -1.43 1.10 | 0.00 0.01 0.01 | 0.00 0.00 | -1.40 -1.40", "O11 | -3.30 1.15 0.87 | -0.02 0.01 0.01 | 0.00 0.00 | -1.41 -1.41", "Hf3 | 3.37 -2.88 -0.10 | 0.00 0.01 -0.01 | 0.00 0.00 | 2.77 2.77", "Hf4 | 3.84 0.07 -2.68 | -0.01 -0.01 0.01 | 0.00 0.01 | 2.77 2.77", "Hf5 | 1.57 2.63 -3.15 | -0.03 -0.02 0.01 | 0.00 0.01 | 2.78 2.78"]}, "curves_in_HSE06": {"columns": "x | Q in u½Å | the cell's energy in eV above its own minimum, of W_Hf–O_i(-1) | of W_Hf–O_i(-2). Brackets mark a point that the curve leaves out, as one charge's electrons are changing their state there or before it, and a dash one that wasn't obtained.", "points": ["-1.69 | -4.16 | 2.638 | –", "-1.29 | -3.17 | 1.429 | (3.389)", "-0.88 | -2.16 | 0.622 | 2.485", "-0.45 | -1.10 | 0.152 | 1.461", "0.00 | 0.00 | 0.000 | 0.687", "0.25 | 0.61 | 0.044 | 0.383", "0.50 | 1.23 | 0.174 | 0.169", "0.75 | 1.84 | 0.383 | 0.042", "1.00 | 2.46 | 0.670 | 0.000", "1.46 | 3.58 | 1.381 | 0.137", "1.96 | 4.81 | (2.345) | 0.596", "2.47 | 6.08 | – | 1.396", "3.02 | 7.42 | – | 2.597"]}, "host_crystal": {"primitive_cell_Å": ["5.1136 0.0000 -0.0068", "0.0000 5.1816 0.0000", "-0.8647 0.0000 5.2237"], "supercell_matrix": [[-1, 2, -1], [1, 2, 1], [2, -1, -1]], "nearest_image_Å": 12.4, "means_over_directions_in_r²SCAN": {"optical_permittivity": 4.55, "static_permittivity": 17.6, "mean_longitudinal_optical_phonon_meV": 83}, "masses_of_one_band_and_valley_in_HSE06": {"electron": {"density_of_states": 1.6, "harmonic_mean": 1.3}, "hole": {"density_of_states": 3.1, "harmonic_mean": 2.7}}}, "notes_on_the_results": {"notes_with_values_in_HSE06_unless_they_name_another_method": ["This W_Hf–O_i(-1) lies 0.45 eV above the lowest that was found at that charge, and so is metastable. The level between the two charges' lowest states is at 3.92 eV from the valence band's edge.", "This W_Hf–O_i(-2) lies 0.52 eV above the lowest that was found at that charge, which is no longer the defect as it's named. The level between the two charges' lowest states is at 3.92 eV from the valence band's edge.", "In the search for starts this pair at -2 lay above its separated parts at every Fermi level, so there it isn't bound, and would last only while they can't move."]}, "run_times": ["HSE06 relaxation and search for lower electronic states in our DFT code, 4 runs (145 atoms): 31 to 67 s each on one H100.", "HSE06 in our DFT code: both charges' relaxations, the points of both curves, and the searches for lower electronic states (145 atoms): 331 s on one H100.", "HSE06 relaxation of the perfect supercell, and band edges in the primitive cell, in our DFT code (144 atoms): 19 s on one H200.", "HSE06 electron–phonon couplings with the band edges in our DFT code (145 atoms): 210 s on one H100.", "DD-r²SCAN in our DFT code: both charges' relaxations, the points of both curves, and the searches for lower electronic states (145 atoms): 377 s on one H100.", "DD-r²SCAN relaxation of the perfect supercell, and band edges in the primitive cell, in our DFT code (144 atoms): 17 s on one H200.", "HISS in our DFT code: both charges' relaxations, the points of both curves, and the searches for lower electronic states (145 atoms): 358 s on one H100.", "HISS relaxation of the perfect supercell, and band edges in the primitive cell, in our DFT code (144 atoms): 49 s on one H200.", "r²SCAN in our DFT code: both charges' relaxations, the points of both curves, and the searches for lower electronic states (145 atoms): 1,423 s on 32 vCPUs (Intel Xeon 6975P-C).", "r²SCAN relaxation of the perfect supercell, and band edges in the primitive cell, in our DFT code (144 atoms): 20 s on 32 vCPUs (AMD EPYC)."]}